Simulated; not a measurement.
{"material": "amorphous Si₃N₄", "defect": "Si in place of N", "method": "These results are calculated by density functional theory, in the hybrid HSE06 unless a key names another functional. The film is modelled by 6 periodic cells, with no surface, which were chosen from 32 for a low energy, a wide gap and few dangling bonds. First learned NEP potentials quenched them from the melt at about 20 K/ps and a chosen density, with springs against gas molecules, and the learned PET-MAD-S 1.6 annealed those. r²SCAN then aged each by keeping whichever of over 100 local disturbances lowered it, and r²SCAN+rVV10 relaxed it to zero stress. Plain r²SCAN then relaxed its atoms once more. Each site is a random N atom of a cell. The film only relaxes about the defect, and isn't melted or annealed with it, so an impurity that was there during growth may be bonded otherwise. Our plane-wave PAW DFT code relaxed each charge at fixed volume and spin, first in r²SCAN (500 eV) from distorted starts and from the neighbouring charges' structures, and then in HSE06 (450 eV) from the best of those, at Γ. Spin–orbit coupling and zero-point motion are left out. Charged cells have Kumagai and Oba's correction, and vertical levels that of Gake et al., both in our own code, with the film's dielectric constants from perturbation theory in r²SCAN, at Γ in one to three of its cells.", "known_error": "In our tests, mostly on vacancies, H and main-group guests in oxides and nitrides, a site's thermodynamic level in HSE06 moved by 0.05 eV in VASP at the same structures (root mean square), by 0.2 in a cell four times as large, and by 0.2 with 60% more starts, which moved a mean of six sites by 0.1. Most hardly moved, and a few by 1 eV or more. Those starts moved HSE06's vertical levels by 0.4 eV, and formation energies in both HSE06 and r²SCAN by 0.2, apart from two sites in Si₃N₄. Where we compared them, HSE06's gaps of such cells lay from about 1.5 eV under measured ones (SiO₂ and AlN) to about 1 over (Nb₂O₅), so whether a level near an edge is in a real film's gap isn't settled.", "check_against_measurements": "We found no measured level of an identified defect in an amorphous nitride. In HSE06, eleven vertical levels in amorphous oxides were 0.9 eV from measured absorption, photoemission and detrapping energies (root mean square), which misses our bar of 0.6, though an absorption also has the attraction that these leave out. The error in a change was 1.2 eV, against 2.1 for predicting none. HSE06's thermodynamic levels in two silicate glasses failed against redox potentials in melts: under 80% of pairs were in order, and changes were worse than predicting none. A melt compensates each charge and these cells don't, and the errors follow the defect's charge, by about 1 eV for each unit.", "warnings": ["Some of these results are doubtful; see the notes after them."], "definitions": "A level is the Fermi level at which two relaxed charges are equal in energy, whatever barrier lies between them. A vertical level keeps the atoms of its first charge, and has no attraction between electron and hole. Each method's edges are its own highest filled and lowest empty levels of the same cell with nothing added. They can be tail states, and they and the film's own traps can lie on the miscoordinated atoms that a fast quench leaves. U is the level at which a charge gains an electron less that at which it loses one. It is given only at sites where every carrier is on or beside the defect, so its mean needn't be the difference of the mean levels. A carrier counts as spread if under about half of it lies in a sphere of 15 atoms' volume. So small a cell can't hold a shallow, hydrogen-like state. A state with no unpaired electron is spin-restricted. Each method has its own state of each charge, which is the lowest that it found, except that one with a spread carrier has to be 0.7 eV lower to count, and one with a carrier trapped elsewhere 0.5 eV. Charges that weren't tried can be lower, as the film itself can trap further carriers. A bond is any contact within 0.45 Å of the covalent radii's sum that no third atom bridges at over 80°. Formation energies have the Fermi level at the method's own valence edge, and exchange atoms with Si and N₂ molecules. They leave out what the glass itself gained, where undoing the defect shows a gain. An atom's spin or share is that in its Voronoi cell.", "charges_tried": ["+2", "+1", "0", "−1"], "site": "1 of 6", "place_angstrom": [2.29, 3.32, 9.22], "bonds_of_the_N_that_was_there_in_r2scan": "Si at 1.70, Si at 1.71, Si at 1.75 Å", "the_host_cells_atoms_by_number_of_bonds_in_r2scan": {"N": {"2": 2, "3": 59, "4": 3}, "Si": {"4": 47, "5": 1}}, "structure_before_relaxing_made_from_the_r2scan_host": {"lattice_angstrom": [[10.575, -0.064, 0.261], [-0.064, 10.598, 0.263], [0.263, 0.264, 11.013]], "positions_angstrom": {"N1": [5.86, 10.84, 11.1], "N2": [1.04, 10.21, 10.11], "N3": [1.37, 6.85, 0.72], "N4": [6.43, 2.37, 1.78], "N5": [6.8, 9.66, 8.43], "N6": [8.39, 6.2, 10.45], "N7": [9.11, 1.7, 3.11], "N8": [3.41, 5.21, 10.64], "N9": [2.42, 2.71, 6.55], "N10": [6.67, 8.37, 11.04], "N11": [2.14, 8.82, 8.37], "N12": [4.31, 4.57, 7.54], "N13": [10.57, 7.93, 3.21], "N14": [2.46, 6.14, 8.75], "N15": [5.8, 4.85, 0.33], "N16": [7.61, 4.13, 3.67], "N17": [10.26, 10.36, 1.89], "N18": [6.0, 1.8, 7.98], "N19": [4.03, 0.7, 6.29], "N20": [7.78, 2.88, 6.27], "N21": [1.61, 2.52, 3.01], "N22": [7.38, 2.46, 10.07], "N23": [0.66, 5.0, 5.82], "N24": [8.38, 9.47, 3.97], "N25": [6.26, 0.21, 5.34], "N26": [8.85, 6.24, 7.53], "N27": [10.48, 2.3, 5.57], "N28": [8.78, 1.52, 8.12], "N29": [8.35, 6.68, 4.36], "N30": [3.2, 0.76, 8.81], "N31": [2.04, 1.33, 0.42], "N32": [7.31, 10.53, 1.84], "N33": [10.16, 8.44, 5.83], "N34": [1.06, 0.19, 6.83], "N35": [1.49, 5.61, 3.24], "N36": [4.04, 6.52, 1.69], "N37": [0.43, 5.0, 10.42], "N38": [5.37, 7.15, 4.33], "N39": [10.44, 2.09, 10.45], "N40": [3.53, 3.65, 1.97], "N41": [6.86, 6.54, 2.11], "N42": [10.54, 3.8, 8.13], "N43": [7.3, 8.27, 6.18], "N44": [0.49, 6.99, 7.58], "N45": [6.46, 5.39, 5.93], "N46": [9.54, 5.72, 2.01], "N47": [3.12, 4.54, 4.73], "N48": [3.68, 8.89, 10.78], "N49": [8.63, 10.54, 10.34], "N50": [7.07, 4.43, 8.45], "N51": [9.64, 9.11, 8.41], "N52": [4.94, 8.86, 2.1], "N53": [4.69, 2.59, 10.42], "N54": [8.99, 0.14, 5.95], "N55": [4.15, 0.78, 2.23], "N56": [5.3, 2.98, 5.49], "N57": [2.66, 7.0, 5.89], "N58": [3.76, 9.32, 4.57], "N59": [6.28, 6.78, 8.38], "N60": [2.3, 9.06, 2.24], "N61": [4.75, 8.52, 6.75], "N62": [8.3, 3.71, 0.99], "N63": [0.56, 10.64, 4.13], "Si64": [5.8, 1.62, 9.67], "Si65": [0.72, 9.53, 2.73], "Si66": [7.63, 9.87, 5.49], "Si67": [2.42, 4.09, 3.21], "Si68": [3.72, 9.75, 2.94], "Si69": [4.95, 8.96, 0.35], "Si70": [2.12, 7.3, 7.59], "Si71": [2.7, 9.78, 9.67], "Si72": [0.77, 0.85, 11.01], "Si73": [4.17, 4.9, 0.93], "Si74": [7.39, 2.81, 8.03], "Si75": [10.58, 10.13, 5.98], "Si76": [6.89, 6.89, 5.23], "Si77": [8.92, 1.62, 9.87], "Si78": [9.34, 8.07, 4.35], "Si79": [0.84, 3.38, 6.35], "Si80": [9.26, 5.02, 0.46], "Si81": [5.87, 5.29, 7.54], "Si82": [10.4, 5.42, 7.49], "Si83": [5.35, 7.23, 2.63], "Si84": [7.79, 5.95, 8.82], "Si85": [7.97, 2.89, 2.5], "Si86": [0.63, 3.56, 9.45], "Si87": [6.81, 3.87, 5.22], "Si88": [6.26, 8.34, 7.6], "Si89": [1.91, 5.74, 4.95], "Si90": [9.7, 7.76, 7.34], "Si91": [5.56, 1.5, 6.33], "Si92": [8.32, 10.19, 8.65], "Si93": [6.71, 3.36, 0.37], "Si94": [8.81, 0.06, 2.5], "Si95": [3.34, 4.7, 8.97], "Si96": [7.46, 9.94, 11.36], "Si97": [8.1, 5.7, 3.0], "Si98": [3.16, 2.06, 9.98], "Si99": [0.45, 6.52, 2.19], "Si100": [6.74, 6.39, 0.4], "Si101": [1.89, 6.0, 10.43], "Si102": [9.05, 1.78, 6.37], "Si103": [2.88, 2.01, 1.82], "Si104": [3.81, 3.69, 6.05], "Si105": [0.2, 1.76, 3.68], "Si106": [4.66, 10.0, 5.84], "Si107": [2.61, 1.06, 7.12], "Si108": [0.65, 9.73, 8.48], "Si109": [2.79, 7.73, 1.17], "Si110": [4.08, 7.78, 5.33], "Si111": [5.81, 0.81, 1.54], "Si112": [2.29, 3.32, 9.22]}}, "gap_in_hse06_ev": 4.44, "gap_in_r2scan_ev": 3.48, "levels": [{"charges": "+2/+1", "above_valence_edge_in_hse06_ev": -0.37, "below_conduction_edge_in_hse06_ev": 4.8, "above_valence_edge_in_r2scan_ev": -0.84, "notes_on_hse06": ["Here it lies below the valence edge, so charge +2 is at best metastable."]}, {"charges": "+1/0", "above_valence_edge_in_hse06_ev": 1.79, "below_conduction_edge_in_hse06_ev": 2.65, "above_valence_edge_in_r2scan_ev": 1.08, "notes_on_hse06": ["Here the spin changes on the atoms beside the Si, and hardly on the Si itself."]}, {"charges": "0/−1", "above_valence_edge_in_hse06_ev": 1.44, "below_conduction_edge_in_hse06_ev": 3.0, "above_valence_edge_in_r2scan_ev": 0.82, "notes_on_hse06": ["Here the spin changes on the atoms beside the Si, and hardly on the Si itself."]}, {"charges": "+1/−1", "above_valence_edge_in_hse06_ev": 1.61, "below_conduction_edge_in_hse06_ev": 2.82, "above_valence_edge_in_r2scan_ev": 0.95}], "vertical_levels": [{"from_charge": "+2", "to_charge": "+1", "above_valence_edge_in_hse06_ev": 0.41, "below_conduction_edge_in_hse06_ev": 4.02}, {"from_charge": "0", "to_charge": "+1", "above_valence_edge_in_hse06_ev": 0.82, "below_conduction_edge_in_hse06_ev": 3.62}, {"from_charge": "0", "to_charge": "−1", "above_valence_edge_in_hse06_ev": 3.05, "below_conduction_edge_in_hse06_ev": 1.39}, {"from_charge": "−1", "to_charge": "0", "above_valence_edge_in_hse06_ev": 0.5, "below_conduction_edge_in_hse06_ev": 3.93}], "u_by_charge_in_hse06_ev": {"+1": 2.15, "0": -0.35}, "states_in_hse06": [{"charge": "+2", "unpaired_electrons": 1, "carriers": "on or beside the defect", "formation_energy_in_r2scan_ev": 5.05, "correction_included_in_hse06_ev": 1.19, "bonds_of_the_added_Si": "N at 1.85, Si at 2.26, Si at 2.27, Si at 2.34 Å", "new_bonds_between_anions": ["N9–Si112 at 1.85 Å"], "atoms_with_most_spin": [{"atom": "Si112", "spin": 0.37}, {"atom": "Si95", "spin": 0.15, "from_the_added_atom_angstrom": 2.3, "bonds": "N at 1.65, N at 1.71, N at 1.72, Si at 2.34 Å"}], "other_minima": [{"uncorrected_energy_over_this_in_hse06_ev": -0.43, "unpaired_electrons": 1, "carriers": "some trapped elsewhere in the film"}], "unpaired_electrons_tried_in_either_method": [1, 3], "starts": {"HSE06": 2, "r²SCAN": 15}, "largest_force_ev_per_angstrom": 0.038, "relaxed_positions_of_atoms_that_moved_over_0.15_angstrom": {"N1": [5.93, 10.59, 10.95], "N2": [1.28, 10.41, 9.98], "N8": [3.37, 4.98, 10.63], "N9": [2.31, 2.81, 6.84], "N10": [6.73, 8.23, 11.04], "N12": [4.37, 4.75, 7.43], "N14": [2.57, 6.35, 8.86], "N20": [7.48, 2.59, 6.12], "N21": [1.43, 2.61, 3.11], "N22": [7.55, 2.57, 10.14], "N27": [10.34, 2.29, 5.65], "N30": [3.98, 0.29, 9.12], "N31": [2.18, 1.37, 0.34], "N42": [10.39, 3.84, 8.13], "N47": [2.98, 4.5, 4.78], "N48": [3.72, 8.63, 10.82], "N53": [4.88, 2.33, 11.16], "N54": [8.88, 0.07, 6.1], "N55": [4.28, 0.69, 2.22], "Si64": [5.69, 0.3, 8.94], "Si69": [5.0, 8.76, 0.41], "Si71": [2.84, 9.6, 9.71], "Si74": [7.23, 2.73, 8.46], "Si79": [0.62, 3.45, 6.35], "Si81": [5.99, 5.32, 7.44], "Si86": [0.45, 3.54, 9.45], "Si91": [5.84, 1.69, 6.24], "Si92": [8.4, 10.28, 8.52], "Si95": [3.59, 5.05, 8.93], "Si98": [3.69, 1.69, 10.12], "Si102": [8.9, 1.76, 6.41], "Si103": [3.38, 2.03, 1.5], "Si107": [2.43, 1.08, 6.49], "Si111": [5.75, 0.95, 1.2], "Si112": [2.5, 2.99, 8.67]}}, {"charge": "+1", "unpaired_electrons": 0, "carriers": "on or beside the defect", "lowest_of_the_charges_tried_at_fermi_levels": "below 1.61 eV", "formation_energy_in_r2scan_ev": 4.21, "correction_included_in_hse06_ev": 0.38, "bonds_of_the_added_Si": "N at 1.89, Si at 2.20, Si at 2.23, Si at 2.25 Å", "new_bonds_between_anions": ["N9–Si112 at 1.89 Å"], "unpaired_electrons_tried_in_either_method": [0, 2], "starts": {"HSE06": 1, "r²SCAN": 17}, "largest_force_ev_per_angstrom": 0.044, "relaxed_positions_of_atoms_that_moved_over_0.15_angstrom": {"N1": [5.93, 10.59, 10.96], "N2": [1.28, 10.39, 9.99], "N8": [3.37, 5.0, 10.62], "N9": [2.32, 2.82, 6.78], "N10": [6.73, 8.23, 11.05], "N12": [4.36, 4.83, 7.38], "N14": [2.59, 6.35, 8.87], "N20": [7.48, 2.61, 6.16], "N21": [1.39, 2.65, 3.13], "N22": [7.54, 2.58, 10.13], "N27": [10.33, 2.29, 5.65], "N30": [3.98, 0.25, 9.12], "N42": [10.39, 3.83, 8.13], "N45": [6.63, 5.39, 5.9], "N48": [3.72, 8.63, 10.84], "N53": [4.85, 2.3, 11.13], "N54": [8.89, 0.07, 6.1], "N55": [4.28, 0.69, 2.22], "Si64": [5.68, 0.3, 8.95], "Si69": [5.0, 8.76, 0.42], "Si71": [2.84, 9.58, 9.72], "Si74": [7.23, 2.74, 8.44], "Si79": [0.63, 3.45, 6.35], "Si81": [5.97, 5.35, 7.44], "Si86": [0.47, 3.51, 9.45], "Si91": [5.82, 1.69, 6.25], "Si92": [8.4, 10.28, 8.53], "Si95": [3.48, 4.94, 8.88], "Si98": [3.63, 1.68, 10.09], "Si102": [8.9, 1.76, 6.43], "Si103": [3.39, 2.01, 1.47], "Si104": [3.86, 3.86, 5.99], "Si107": [2.44, 1.1, 6.52], "Si111": [5.74, 0.95, 1.18], "Si112": [2.49, 2.99, 8.66]}}, {"charge": "0", "unpaired_electrons": 1, "carriers": "on or beside the defect", "formation_energy_in_r2scan_ev": 5.29, "bonds_of_the_added_Si": "N at 1.97, Si at 2.24, Si at 2.25, Si at 2.25, Si at 2.40 Å", "new_bonds_between_anions": ["N9–Si112 at 1.97 Å"], "atoms_with_most_spin": [{"atom": "Si107", "spin": 0.31, "from_the_added_atom_angstrom": 2.4, "bonds": "N at 1.67, N at 1.74, N at 1.81, Si at 2.40 Å"}, {"atom": "N9", "spin": 0.13, "from_the_added_atom_angstrom": 2.0, "bonds": "Si at 1.79, Si at 1.81, Si at 1.88, Si at 1.97 Å"}, {"atom": "Si112", "spin": 0.11}, {"atom": "Si98", "spin": 0.1, "from_the_added_atom_angstrom": 2.3, "bonds": "N at 1.72, N at 1.77, N at 1.77, Si at 2.25 Å"}], "unpaired_electrons_tried_in_either_method": [1], "starts": {"HSE06": 1, "r²SCAN": 18}, "largest_force_ev_per_angstrom": 0.045, "relaxed_positions_of_atoms_that_moved_over_0.15_angstrom": {"N1": [5.95, 10.56, 10.98], "N2": [1.28, 10.35, 10.02], "N8": [3.38, 4.97, 10.6], "N9": [2.35, 2.92, 6.62], "N10": [6.75, 8.21, 11.07], "N12": [4.35, 4.83, 7.36], "N14": [2.56, 6.28, 8.84], "N20": [7.5, 2.65, 6.28], "N21": [1.37, 2.69, 3.12], "N22": [7.57, 2.6, 10.09], "N27": [10.32, 2.3, 5.64], "N30": [4.0, 0.22, 9.17], "N41": [6.82, 6.38, 2.17], "N45": [6.63, 5.4, 5.91], "N48": [3.73, 8.59, 10.85], "N52": [4.96, 8.7, 2.15], "N53": [4.87, 2.28, 11.16], "N54": [8.9, 0.08, 6.07], "N55": [4.29, 0.67, 2.24], "Si64": [5.69, 0.29, 8.97], "Si69": [5.0, 8.74, 0.43], "Si71": [2.84, 9.56, 9.74], "Si74": [7.25, 2.75, 8.37], "Si79": [0.67, 3.46, 6.28], "Si83": [5.32, 7.09, 2.69], "Si91": [5.72, 1.66, 6.29], "Si95": [3.45, 4.85, 8.85], "Si98": [3.64, 1.66, 10.12], "Si102": [8.92, 1.75, 6.44], "Si103": [3.4, 2.0, 1.49], "Si104": [3.83, 3.86, 5.96], "Si107": [2.5, 1.14, 6.9], "Si109": [2.8, 7.61, 1.26], "Si111": [5.75, 0.93, 1.2], "Si112": [2.5, 2.85, 8.59]}}, {"charge": "−1", "unpaired_electrons": 0, "lowest_of_the_charges_tried_at_fermi_levels": "above 1.61 eV", "formation_energy_in_r2scan_ev": 6.11, "correction_included_in_hse06_ev": 0.02, "bonds_of_the_added_Si": "Si at 2.19, Si at 2.25, Si at 2.25, Si at 2.31 Å", "unpaired_electrons_tried_in_either_method": [0], "starts": {"HSE06": 1, "r²SCAN": 9}, "largest_force_ev_per_angstrom": 0.017, "relaxed_positions_of_atoms_that_moved_over_0.15_angstrom": {"N1": [5.93, 10.52, 11.02], "N2": [1.3, 10.37, 10.01], "N4": [6.5, 2.34, 1.91], "N8": [3.35, 4.92, 10.57], "N9": [2.38, 2.89, 6.1], "N10": [6.75, 8.18, 11.11], "N12": [4.3, 4.85, 7.3], "N16": [7.75, 4.08, 3.78], "N20": [7.72, 2.84, 6.45], "N22": [7.66, 2.64, 10.01], "N28": [8.87, 1.37, 8.17], "N30": [4.02, 0.28, 9.28], "N31": [2.2, 1.21, 0.57], "N36": [4.01, 6.35, 1.73], "N41": [6.79, 6.34, 2.18], "N45": [6.62, 5.43, 5.92], "N47": [3.19, 4.76, 4.59], "N48": [3.72, 8.57, 10.83], "N50": [6.92, 4.48, 8.45], "N52": [4.94, 8.68, 2.16], "N53": [5.17, 2.33, 11.09], "Si64": [5.7, 0.33, 9.04], "Si69": [5.0, 8.71, 0.43], "Si71": [2.87, 9.6, 9.74], "Si73": [4.14, 4.75, 0.88], "Si74": [7.27, 2.81, 8.3], "Si79": [0.77, 3.48, 6.18], "Si83": [5.3, 7.06, 2.69], "Si93": [6.58, 3.19, 0.36], "Si95": [3.4, 4.77, 8.78], "Si98": [3.75, 1.73, 10.37], "Si100": [6.75, 6.21, 0.46], "Si103": [2.92, 1.95, 1.96], "Si104": [3.84, 3.87, 5.87], "Si107": [2.48, 1.34, 6.9], "Si108": [0.78, 9.84, 8.43], "Si109": [2.79, 7.57, 1.24], "Si111": [5.67, 0.98, 1.29], "Si112": [2.58, 2.67, 8.78]}}], "notes_on_the_results": {"warnings": ["In Si₃N₄, in both HSE06 and r²SCAN, a longer search lowered a few sites of defects in place of N by 2 eV or more, as the network rebonded about them, so these formation energies are the least settled."]}}